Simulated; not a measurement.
{"formula": "Sc4AuGeC2", "space_group": "P-6m2", "property": "plasma frequency and Fermi velocity", "method": {"name": "r²SCAN", "program": "The DFT code and BoltzTraP2 26.3.1", "known_error": "In our tests on 28 metals, its plasma frequencies missed the measured ones by 13% in the median and were mostly too high, most of all in the magnets Fe and FeSn, at 1.7 and 2.6 times the measured."}, "notes": ["BoltzTraP2 interpolated the bands from 300 irreducible k-points. The sums over the Fermi surface are at 300 K, without spin–orbit coupling. The plasma frequency is Drude's, unscreened. All electrons are taken to have one mean free path λ, which isn't calculated. Correlations that make electrons heavier are left out.", "These are the figures of the magnetic order that is given, and can change much with that order."], "caution": "The crystal's structure or ground state is in some doubt; see the notes after the results.", "structure": {"cell": {"a": 3.362, "c": 13.641}, "sites": [["Sc", "2g", 0, 0, 0.3386], ["Sc", "2h", "1/3", "2/3", 0.1599], ["Au", "1a", 0, 0, 0], ["Ge", "1d", "1/3", "2/3", 0.5], ["C", "2i", "2/3", "1/3", 0.2466]], "relaxed_in": "r²SCAN", "starting_structure": "a calculated one from the Open Quantum Materials Database"}, "values": {"plasma_frequency_eV": 3.45, "rms_fermi_velocity_1e5_m_per_s": 4.99, "resistivity_times_mean_free_path_1e-16_ohm_m2": 24.1, "lowest_plasma_frequency_eV": 0.88, "highest_plasma_frequency_eV": 4.18, "resistivity_times_mean_free_path_along_best_axis_1e-16_ohm_m2": 16.7, "resistivity_times_mean_free_path_along_worst_axis_1e-16_ohm_m2": 228, "spin_polarisation_of_current_percent": -4}, "ground_state": {"method": "r²SCAN", "program": "dft", "energy_above_hull_meV_per_atom": 55, "magnetic_order": "ferromagnetic", "kind_of_order_is_decided_in_this_method": false}, "notes_on_the_results": {"notes": ["The plasma frequency is 4.18 eV in the ab plane and 0.88 along c, with a root mean square of 3.45.", "The resistivity times λ is 16.7 × 10⁻¹⁶ Ω m² in the ab plane and 228 along c, with a harmonic mean of 24.1.", "The mean plasma frequency is 2.39 eV for the majority spin and 2.49 eV for the minority spin, which add in squares. In these sums the two spins have 0.21 and 0.09 states per eV and atom, with root-mean-square velocities of 4.12 and 6.64 × 10⁵ m/s. With one relaxation time, the current's spin polarisation is 4%, in favour of the minority spin.", "The remaining notes are on the crystal's structure and ground state.", "The magnetic order is undecided, since a rougher run with opposed spins, which are slight within the atomic spheres, ended near or below parallel spins and wasn't followed up. DFT often gives a metal weak moments that the real one lacks, so this one's may not be real."]}, "run_times": {"this_property": ["r²SCAN single point with band energies, 5 runs (8 atoms, 900 k-points, spin-polarised): from 17 s (bands at 72 k-points) to 58 s (bands at 320 k-points) on 16 vCPUs (AMD EPYC), summing to 2.4 min.", "BoltzTraP2, band interpolation and Boltzmann transport, 3 runs (8 atoms, 8 bands): from 10 s (126 irreducible k-points) to 12 s (72 irreducible k-points) on 4 vCPUs (AMD EPYC), summing to 33 s.", "Together these used 41 vCPU-minutes."]}}